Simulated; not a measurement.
{"step": "CH3N(CH3)CH2C(CH3)O* → CH3CCH2N(CH3)CH3* + O*", "face": "NiAl(110)", "about": "Part of a network of reactions for the thermal atomic layer deposition of NiAl on itself. The slab was cut from the crystal at rev-vdW-DF2's lattice (a = 2.881 Å), and is 6.2 Å thick, with its lowest 50% of atoms held and Al and Ni outermost. In rev-vdW-DF2 it had the lowest surface energy of 8 endings of 5 low-index faces that aren't polar, each in its smallest cell, at chemical potentials midway between those of the film's equilibria with its two neighbouring solids. In rev-vdW-DF2's tests of this slab with Cl, CO and an adatom, a finer k-mesh than the energies' moved an energy of adsorption by up to 0.02 eV (1.2%), a wider cell (where the site was the same) by 0.01 eV (1.1%), and more held layers by 0.04 eV (2.9%), where the percentages are of those energies' mean size.", "method": "Plane-wave PAW DFT in our DFT code. rev-vdW-DF2 made the structures and vibrations, from starts that learned potentials proposed, and r²SCAN+rVV10, optB88-vdW and RPBE are single points on those structures. optB88-vdW is close kin to rev-vdW-DF2, so their agreement shows little, and RPBE has no dispersion, so it binds large fragments too weakly. A star marks what is adsorbed. Each fragment is alone in its cell on a clean face, where a film that grows is crowded and rough. Energies are electronic, with no zero-point energy unless they say so. The slab is Al32Ni32, with its lowest 32 atoms held, in a cell of 0.94 nm² by 22.5 Å, with a dipole correction. Its k-mesh is 2×2 shifted for structures and 3×3 for energies, which are extrapolated from a Gaussian smearing of 0.2 eV. Each energy had a search for lower electronic states. rev-vdW-DF2's also tested for a magnet, and the other methods have spin only where it found one. Wavenumbers are with the slab held still, so by the reduced mass the stretch of a bond to one of its atoms is too low, by up to about half where that atom is much the lighter. Reactants and products are each at their lowest found, and apart, from runs that aren't among those timed here. Free molecules and solids were relaxed in rev-vdW-DF2 too, in cells and meshes of their own, and each method has one cutoff for them and the slab. Atoms count as bonded within 1.22 times the sum of their covalent radii plus 0.1 Å, and hollows of different stacking aren't told apart.", "search": "The learned potential PET-MAD began 18 scans and 40 guesses with the bonds half made, and refined the lowest, which it also tried at 24 other places. Another learned potential climbed from 32 copies of the lowest tops. DFT tried 3 of the lowest paths, and a lower one may exist. Moves between sites and conformers are taken to be faster than the step. One calculator jumped between all these structures, which is the likely cause of any warning on its trajectory's energy.", "known_errors": ["Against 15 barriers of small molecules on Ru, Rh, Ir and NiAl, derived from measurements (three are those of functionals that match molecular beams, one of them RPBE), the mean absolute error was 0.41 eV (46% of the mean size) in rev-vdW-DF2, 0.50 (55%) in r²SCAN+rVV10, 0.35 (39%) in optB88-vdW and 0.16 (18%) in RPBE. On average rev-vdW-DF2 put the 7 from the gas 0.56 eV (77%) too low, the 5 splittings on the surface 0.29 eV (31%) too low and the 3 recombinations 0.28 eV (22%) too high. In rev-vdW-DF2, 29 differences between them of over 0.2 eV (0.87 on average) were 58% off, and 86% had the right sign. So rev-vdW-DF2 missed our pass mark (0.2 eV and 25%, with differences under 50% off and 85% right in sign). RPBE met it. Trends between faces are barely tested. No measured case had a halogen, a precursor or a large ligand, or was on Mo or a silicide.", "A random 162 steps were searched again on PET-MAD alone, about three times as hard and from another seed. In rev-vdW-DF2 its top was over 0.1 eV lower (about 14% of a typical barrier) in 24, and that much higher in 11. Only 10 of the lower ones were converged saddles that lead to the products, and those were at most 0.5 eV lower.", "As a test of the program alone, VASP made r²SCAN+rVV10 single points on the same structures for 1099 steps of smaller fragments without spin. Its barriers differed from our DFT code's by a mean 0.004 eV (0.6% of their mean size), and by at most 0.03."], "outcome": "The top is a saddle that was converged on DFT's forces, with a negative curvature along its mode. DFT relaxations from its two sides gave the structures before and after it. Those could stop at 0.05 eV/Å, so either may be a shelf and no true minimum.", "top_above_the_reactants_eV": {"rev-vdW-DF2": 0.59, "r²SCAN+rVV10": 0.58, "optB88-vdW": 0.53, "RPBE": 0.55, "range": "0.06 eV, 11% of their mean size (0.06 eV without RPBE)"}, "top_above_the_free_molecule_eV": {"rev-vdW-DF2": -1.01, "r²SCAN+rVV10": -1.19, "optB88-vdW": -1.17, "RPBE": 0.73, "range": "1.92 eV, 187% of their mean size (0.18 eV without RPBE)", "signs": "differ, but only by RPBE's"}, "reaction_energy_eV": {"rev-vdW-DF2": -0.18, "r²SCAN+rVV10": -0.22, "optB88-vdW": -0.25, "RPBE": -0.17, "range": "0.08 eV, 39% of their mean size (0.07 eV without RPBE)", "signs": "agree"}, "rates": {"about": "By transition-state theory, at kT/h over the highest in free energy of the top and the two sides, with no tunnelling, diffusion or count of equivalent paths. Where two fragments meet, a constant is per site, and is to be multiplied by both coverages. The adsorbate's atoms vibrate harmonically on a rigid slab, with imaginary modes and those under 50 cm⁻¹ raised to that, which understates the entropy of what is loosely bound.", "°C": [200, 300, 400], "forward": {"rev-vdW-DF2_zero_point_change_to_the_top_eV": -0.07, "rev-vdW-DF2_prefactor_over_the_top_at_300_°C_per_s": "1.6e+13", "log10_rate_constant_per_s": {"rev-vdW-DF2": [7.6, 8.6, 9.4], "r²SCAN+rVV10": [7.6, 8.6, 9.4], "optB88-vdW": [8.2, 9.1, 9.8], "RPBE": [8.0, 9.0, 9.7], "range": [0.6, 0.5, 0.4], "range_without_RPBE": [0.6, 0.5, 0.4]}}, "backward": {"rev-vdW-DF2_zero_point_change_to_the_top_eV": -0.01, "rev-vdW-DF2_prefactor_over_the_top_at_300_°C_per_s": "1.2e+13", "log10_rate_constant_per_s": {"rev-vdW-DF2": [5.0, 6.4, 7.4], "r²SCAN+rVV10": [4.6, 6.1, 7.2], "optB88-vdW": [4.9, 6.3, 7.4], "RPBE": [5.5, 6.9, 7.8], "range": [0.9, 0.8, 0.6], "range_without_RPBE": [0.4, 0.3, 0.2]}}, "from_the_gas": {"about": "Of an ideal gas that is trapped at every collision, and then either leaves or takes this step, on 15 sites a nm².", "collisions_per_site_and_s_at_10_Pa": [8000.0, 7300.0, 6700.0], "log10_chance_per_collision": {"rev-vdW-DF2": [0.0, 0.0, -0.1], "r²SCAN+rVV10": [0.0, 0.0, 0.0], "optB88-vdW": [0.0, 0.0, 0.0], "RPBE": [-15.0, -13.6, -12.6], "range": [15.0, 13.6, 12.6], "range_without_RPBE": [0.0, 0.0, 0.1]}}}, "in_rev-vdW-DF2": {"apart": {"CH3N(CH3)CH2C(CH3)O*": "C to 1 Ni; O to 2 Al; N to 1 Al", "CH3CCH2N(CH3)CH3*": "C to 1 Al and 1 Ni; N to 1 Al", "O*": "O to 2 Al and 1 Ni"}, "along_the_path": {"before": {"eV_against_the_top_on_the_structures_mesh": -0.59, "parting_C5–O6_Å": 1.49, "bonded": "C to 1 Ni; O to 2 Al; N to 1 Al"}, "top": {"eV_against_the_top_on_the_structures_mesh": 0.0, "parting_C5–O6_Å": 2.21, "bonded": "C to 1 Ni; O to 2 Al; N to 1 Al"}, "after": {"eV_against_the_top_on_the_structures_mesh": -0.42, "parting_C5–O6_Å": 3.04, "bonded": "C to 1 Ni; O to 2 Al and 1 Ni; N to 1 Al"}}, "at_the_top": {"bonds_to_the_slab_Å": {"C5–Ni(s)": [1.86], "O6–Al(s)": [1.82, 1.83], "N10–Al(s)": [2.19]}, "own_bonds_Å": {"C1–C5": 1.5, "C5–C7": 1.51, "C7–N10": 1.5, "N10–C11": 1.48, "N10–C15": 1.48}, "bader_charge_e": -1.64, "bader_charges_e": {"C1": 0.01, "C5": -0.12, "O6": -1.46, "C7": 0.27, "N10": -1.08, "C11": 0.28, "C15": 0.28}, "work_function_eV": {"clean": 4.89, "with_it": 3.51}, "d_band_centre_of_the_bonded_atoms_when_clean_eV": -1.53, "largest_move_of_a_slab_atom_Å": 0.39, "wavenumbers_cm-1": "243i 73 86 108 160 184 215 227 256 272 285 317 336 394 426 455 498 507 548 800 865 922 945 958 998 1070 1072 1123 1128 1161 1213 1251 1309 1325 1378 1388 1392 1406 1412 1425 1426 1441 1451 2845 2873 2897 2904 2910 2920 2957 2987 3001 3018 3030", "structure_Å": "C1 0.00 0.00 2.74; H2 0.43 -0.60 3.56; H3 0.80 0.53 2.20; H4 -0.62 0.79 3.22; C5 -0.88 -0.82 1.86; O6 0.73 -2.17 1.17; C7 -1.86 -1.67 2.65; H8 -1.81 -2.72 2.29; H9 -1.66 -1.66 3.74; N10 -3.27 -1.22 2.43; C11 -3.50 0.10 3.06; H12 -2.86 0.86 2.60; H13 -3.30 0.05 4.14; H14 -4.54 0.40 2.88; C15 -4.20 -2.19 3.05; H16 -4.04 -2.22 4.14; H17 -4.01 -3.19 2.63; H18 -5.23 -1.89 2.83; Ni(s) -1.10 -0.74 0.01; Al(s) 1.60 -1.02 0.03; Al(s) -0.08 -3.34 0.04; Al(s) -3.49 -1.02 0.25"}}, "notes": ["In RPBE the reactant lies above the free molecule at this structure, so that method's rates here mean little.", "No barrier was sought between the gas and its adsorbed state."], "run_times": ["a search for a fragment's poses with the learned potential PET-MAD (82 atoms): 590 s on 16 vCPUs (AMD EPYC).", "a search for a step's saddles with the learned potential PET-MAD (82 atoms): 501 s on 16 vCPUs (AMD EPYC).", "rev-vdW-DF2 search for a saddle and its ends in our DFT code, with the learned potential PET-MAD choosing the steps (82 atoms): 585 s on 16 vCPUs (AMD EPYC).", "rev-vdW-DF2 relaxation of a slab in our DFT code (64 atoms): 23 s on 16 vCPUs (AMD EPYC).", "rev-vdW-DF2 single point on a slab in our DFT code, with a search for lower electronic states, 3 runs (64 to 82 atoms): 11 to 262 s each on 16 vCPUs (AMD EPYC).", "r²SCAN+rVV10 single point on a slab in our DFT code, with a search for lower electronic states, 2 runs (64 to 82 atoms): 71 to 139 s each on 16 vCPUs (AMD EPYC).", "optB88-vdW single point on a slab in our DFT code, with a search for lower electronic states, 2 runs (64 to 82 atoms): 18 to 50 s each on 16 vCPUs (AMD EPYC, Intel Xeon).", "RPBE single point on a slab in our DFT code, with a search for lower electronic states, 2 runs (64 to 82 atoms): 17 to 32 s each on 16 vCPUs (AMD EPYC).", "searches for saddles and their ends with a learned potential, and not DFT (82 atoms): 15 s on one shared H100.", "rev-vdW-DF2 force constants of an adsorbate by finite differences in our DFT code, 3 runs (82 atoms): 413 to 466 s each on 16 vCPUs (AMD EPYC)."]}